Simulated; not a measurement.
{"formula": "AgSe2", "space_group": "Pa-3", "property": "band gap", "method": {"name": "HSE06, without phonons or spin–orbit coupling", "program": "dft", "known_error": "In our tests HSE06 closed several narrow gaps, of up to 0.3 eV, and an optical one of 0.75 eV. A zero can also be false where the real crystal has a lower symmetry."}, "notes": ["The calculation keeps the crystal's symmetry, so it could miss a gap that needs orbitals or charges to order, or atoms to pair."], "structure": {"cell": {"a": 6.518}, "sites": [["Ag", "4a", 0, 0, 0], ["Se", "8c", 0.3976, 0.3976, 0.3976]], "relaxed_in": "r²SCAN", "starting_structure": "a calculated one, made by putting other elements into a structure from the Materials Project or the Crystallography Open Database and relaxing it with the learned potential PET-OMat"}, "values": {"band_gap_eV": 0.0}, "ground_state": {"method": "r²SCAN", "program": "dft", "energy_above_hull_meV_per_atom": 0, "band_gap_eV": 0.0, "magnetic_order": "none"}, "run_times": {"this_property": ["HSE06 single point with band energies (12 atoms, 54 k-points, bands at 4 k-points): 31 s on 16 vCPUs (Intel Xeon).", "HSE06 single point (12 atoms, 54 k-points): 19 s on 16 vCPUs (AMD EPYC).", "Together these used 13 vCPU-minutes."]}}